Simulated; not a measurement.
{"formula": "TlLaIn2Cl6", "space_group": "R3", "property": "band gap", "method": {"name": "HSE06, without phonons or spin–orbit coupling, but for the values that name the coupling", "program": "dft", "known_error": "In our tests on ten halides of Tl or Pb, HSE06 without spin–orbit coupling missed the measured gap by 0.3 eV on average, either way."}, "notes": ["HSE06's band edges were sought on its k-mesh, at points where the ground state's bands lie at or near their edges, and where its own levels pointed to a narrower gap. So a place that symmetry doesn't fix is usually taken from those bands, and is only rough.", "The change that spin–orbit coupling makes to the gap is from HSE06 made self-consistent with it.", "In our tests on five halides of Tl or Pb, HSE06's gap with the coupling was 0.4 to 1.0 eV narrower than the measured one.", "Coordinates of k are in the reciprocal axes of the conventional cell."], "caution": "The crystal's structure or ground state is in some doubt; see the notes after the results.", "values": {"band_gap_eV": 3.75, "gap_type": "indirect", "valence_top_at": "zone-boundary point k = (0, 0, 1.5)", "conduction_bottom_at": "near k = (0.33, 0.41, 0.14)", "least_direct_gap_eV": 3.93, "least_direct_gap_at": "zone-boundary point k = (0, 0, 1.5)", "band_gap_with_spin_orbit_eV": 3.57, "least_direct_gap_with_spin_orbit_eV": 3.75}, "structure": {"cell": {"a": 8.078, "c": 16.507}, "sites": [["Tl", "3a", 0, 0, 0], ["La", "3a", 0, 0, 0.467], ["In", "3a", 0, 0, 0.222], ["In", "3a", 0, 0, 0.7432], ["Cl", "9b", -0.0163, 0.5884, 0.1993], ["Cl", "9b", 0.0796, 0.4159, 0.0164]], "relaxed_in": "r²SCAN+rVV10", "starting_structure": "a calculated one from the Alexandria database"}, "ground_state": {"method": "r²SCAN+rVV10", "program": "dft", "energy_above_hull_meV_per_atom": 89, "band_gap_eV": 3.21, "band_gap_with_spin_orbit_eV": 3.04, "magnetic_order": "none"}, "notes_on_the_results": {"notes": ["The remaining notes are on the crystal's structure and ground state.", "The crystal's relaxation moved far from the starting structure."]}, "run_times": {"this_property": ["HSE06 single point with band energies, 2 runs (10 atoms): 21 s (16 k-points, bands at 3 k-points) and 30 s (3×3×3 k-mesh, bands at 4 k-points) on 16 vCPUs (Intel Xeon).", "HSE06+SOC single point with band energies (10 atoms, 16 k-points, bands at 3 k-points): 3.1 min on 16 vCPUs (Intel Xeon).", "Together these used 63 vCPU-minutes."]}}